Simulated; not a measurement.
{"formula": "La2Al3Ge", "space_group": "R-3m", "property": "orbital make-up of the electronic states", "method": {"name": "r²SCAN, with Löwdin's projections of the states", "program": "our DFT code", "known_error": "In our tests on 61 crystals, our DFT code and VASP agreed within 0.05 eV on a centre and 1 point on a share nine times in ten, but another choice of orbitals often changes a share by 10 to 60% of itself, and typically moves a centre by 0.1 eV, or by 0.3 for an early metal's d and 0.7 for a metal's p."}, "notes": ["Our DFT code projects the states on free atoms' orbitals, made orthogonal by Löwdin's method, and our own script averages over energy, so counts and shares are approximate.", "A shell's centre is the mean energy of the middle 80% of its filled states, over all its element's atoms, and its marks are the means around their 10% and 90% points. Its count includes its share of the bonds, so a formally empty shell has one too.", "Energies are from the Fermi level, and states are counted down to −12 eV, or −17 for La 5d, Al 3p, Ge 4s and Ge 4p. A shell may have gaps between its marks, so its centre is a mean and needn't be a level. Weight in a distant band can pull a mark far out, and the centre too.", "Densities of states are of both spins, and are converged to about 5%, except beside narrow peaks and in dips. Those at the Fermi level are averaged over about 0.1 eV, so beside a steep edge they take in its tail.", "The rest of the states lies in shells that aren't named, such as most elements' outer s, or in no orbital, as between the atoms. Most metals' empty p shells aren't projected on, so their neighbours' counts and shares take in part of that weight.", "The d shell of La is wide enough to take in part of the neighbours' states, so its weight in the filled states and at the Fermi level can be too high.", "The f shell of La is empty in the free atom, so its count is mixed in from other states, and its weight in the filled states and at the Fermi level depends much on the projection."], "caution": "The crystal's structure or ground state is in some doubt; see the notes after the results.", "values": {"filled_shells": {"La 5d": {"electrons_per_atom": 2.3, "centre_eV": -2.33, "lower_mark_eV": -6.3, "upper_mark_eV": -0.4}, "La 4f": {"electrons_per_atom": 0.2, "centre_eV": -1.49, "lower_mark_eV": -4.3, "upper_mark_eV": -0.2}, "Al 3p": {"electrons_per_atom": 2.0, "centre_eV": -3.07, "lower_mark_eV": -7.8, "upper_mark_eV": -0.7}, "Ge 4s": {"electrons_per_atom": 1.3, "centre_eV": -8.53, "lower_mark_eV": -10.0, "upper_mark_eV": -3.8}, "Ge 4p": {"electrons_per_atom": 2.8, "centre_eV": -3.06, "lower_mark_eV": -6.5, "upper_mark_eV": -1.0}}, "states_at_the_fermi_level_per_eV_per_atom": 0.47, "mean_states_per_eV_per_atom_in_ranges_from_the_fermi_level": {"−1.5 to 0 eV": 0.46, "−0.3 to 0 eV": 0.41, "0 to 0.3 eV": 0.59, "0 to 1.5 eV": 0.74}, "shares_at_the_fermi_level_percent": {"La 5d": 50, "Al 3p": 21, "La 4f": 7, "Ge 4p": 7, "Ge 4s": 2, "the rest": 12}, "states_at_the_fermi_level_per_eV_per_atom_of_its_element": {"La 5d": 0.7, "La 4f": 0.1, "Al 3p": 0.19, "Ge 4s": 0.067, "Ge 4p": 0.19}}, "structure": {"cell": {"a": 5.694, "c": 14.18}, "sites": [["La", "6c", 0, 0, 0.3789], ["Al", "9d", 0.5, 0, 0.5], ["Ge", "3a", 0, 0, 0]], "relaxed_in": "r²SCAN", "starting_structure": "a calculated one from the Alexandria database"}, "ground_state": {"method": "r²SCAN", "program": "our DFT code", "energy_above_hull_meV_per_atom": 109, "magnetic_order": "none"}, "notes_on_the_results": {"notes": ["Within 1.5 eV of the Fermi level the density of states, per eV and atom and averaged over about 0.1 eV, is highest (1.04) at the upper end of that range. Within 1.5 eV of the Fermi level it is lowest (0.34) at −0.95 eV.", "The remaining notes are on the crystal's structure and ground state.", "Another structure of this formula, one built by analogy with a form of Pr₂Al₃Ge, in space group Pmm2, lies 107 meV per atom below the crystal."]}, "run_times": {"this_property": ["Our DFT code, r²SCAN single point with density of states (6 atoms, 8×8×8 k-mesh, 14×14×14 k-mesh for the density of states): 13 s on 16 vCPUs (Intel Xeon)."]}}